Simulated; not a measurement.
{"formula": "LiBa4Ga5Se12", "space_group": "P-42_1c", "property": "the band gap in LAK, TASK, mTASK or HLE17, semilocal stand-ins for a hybrid", "method": {"name": "a meta-GGA made for gaps, starting from the crystal as relaxed in r²SCAN+rVV10", "program": "VASP 6.6.1", "settings": {"functional": "TASK"}, "run_in": "TASK", "in_general": "Each meta-GGA is self-consistent on the ground state's structure and magnetic order, without spin–orbit coupling. Against measured gaps, our mean signed errors for s–p semiconductors and for insulators over 4.5 eV were: TASK +0.1 and −0.5 eV, mTASK +0.4 and +0.5, LAK −0.2 and −2.4, HLE17 −0.3 and −1.7, and r²SCAN −0.6 and −2.5. All were low for oxides with empty d shells, and TASK averaged −0.7 in oxides and fluorides. VASP gives the levels, and our own scripts find the band edges. Any check in GPAW calls Libxc through a wrapper of our own for LAK and HLE17, and makes some of its PAW files afresh."}, "values": {"band_gap_in_TASK_in_eV": 3.25, "excess_of_the_least_direct_gap_over_the_band_gap_in_TASK_in_eV": 0.03}, "structure": {"cell": {"a": 13.612, "c": 6.525}, "sites": [["Li", "2a", 0, 0, 0], ["Ba", "8e", 0.0209, 0.3062, 0.0498], ["Ga", "2b", 0, 0, 0.5], ["Ga", "8e", 0.1431, 0.7557, 0.5527], ["Se", "8e", 0.0136, 0.6418, 0.5485], ["Se", "8e", 0.095, 0.9032, 0.7355], ["Se", "8e", 0.197, 0.7938, 0.2099]], "relaxed_in": "r²SCAN+rVV10", "starting_structure": "a measured one from the Crystallography Open Database"}, "notes_on_the_results": {"notes": ["Band gap in TASK, by VASP, on the structure that r²SCAN+rVV10 gave: 3.25 eV, indirect, from Γ to a point near k = (0, 0, 0.29). At their nearest, the two edges' k-points lie 0.28 Å⁻¹ apart. The least direct gap is 3.28 eV, at Γ. Here k is in the reciprocal axes of the conventional cell.", "Band gap in r²SCAN+rVV10 itself, by our DFT code in the ground state: 2.43 eV, direct, at Γ."]}, "run_times": {"this_calculation": ["VASP, TASK ground state and band-edge search (44 atoms, 8 k-points): 77 min on 16 vCPUs (Intel Xeon)."]}}